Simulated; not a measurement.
{"material": "amorphous SiO₂/largely crystalline HfO₂ with an oxide layer of 75% Pm and 25% Ce", "family": "dipole layers between amorphous silica and largely crystalline hafnia", "design": {"dopant": "Ce", "codopant": "Pm", "share": 75}, "added_cations_1e14_per_cm2": {"Ce": 1.81, "Pm": 5.44}, "method": "Learned potentials made this structure. NEP89 quenched the two films, and PET-MAD relaxed them, and then, with every mass set to 25 u, melted the middle of the stack at 5000 K, held it at 3200 K for 4.5 ps, cooled it to 1400 K in 9 ps and then to 100 K, and relaxed it. r²SCAN in our DFT code at 500 eV (PAW, Γ point, dipole correction) then relaxed it for up to 12 steps, towards 0.12 eV/Å. Atoms tagged 0 stayed where the potentials put them, and those tagged 2 moved as one body. The undoped stacks' and crystalline oxides' values were calculated beforehand in our DFT code, with the same PAW files. A threshold shift is the vacuum step of a blank, which is the same stack with a layer of HfO₂, less this stack's. The learned potential is poor for open 4f shells, so it melted La in place of Pm, and only the DFT relaxation tells the two apart. There Pm is trivalent, with its 4f electrons held in the core, so their levels are left out of the gap.", "check_against_measurements": "This method missed its check: for six elements, differences between mean shifts were 0.32 V off, where 0.25 was allowed and predicting no change gives 0.44. That supports a large change's direction, and not its size. The other quantities are unchecked. No measured shift was compared for Ce. No measured shift was compared for Pm.", "limits": "There is no silicon channel, gate metal or fixed charge, and the layer was put at the interface by hand. The potentials have no explicit long-range electrostatics. PET-MAD's energies favour large dipoles more than r²SCAN's do, so it probably exaggerates differences between layers. The slab's free faces can set its gap. The melt's height is fixed by an assumed volume for each oxide, which the added thickness mostly repeats.", "note": "This is one small glass. Its step scatters from glass to glass by 0.6 to 1.2 V, depending on the layer, so only the mean of many is a prediction. A state's shares are as our DFT code divides it among the atoms, and another division would give other shares.", "caution": "Some of these results are doubtful; see the notes after them.", "zero_of_the_shifts": "The blank only adds HfO₂ to HfO₂, which should shift nothing, yet its vacuum step lies 0.26 ± 0.05 V from that of the stack with no layer, for an unknown cause. So the zero of these shifts is unsure by about that much, and those from the blank were mostly more negative than the measured ones.", "threshold_shift_of_all_cells_V": {"mean": -0.546, "standard_error": 0.064, "cells": 127, "mean_from_the_stack_with_no_layer": -0.279}, "r2SCAN": {"vacuum_step_hafnia_less_silica_eV": -1.221, "slab_gap_eV": 1.72, "highest_filled_state_shares": {"O": 0.92, "Si": 0.01, "Hf": 0.01, "Pm": 0.02, "Ce": 0.04}, "lowest_empty_state_shares": {"O": 0.04, "Si": 0.0, "Hf": 0.0, "Pm": 0.0, "Ce": 0.95}, "threshold_shift_V": -0.055, "largest_force_left_eV_per_angstrom": 0.098, "dopants": {"Ce": {"effective_coordination_number": 5.13, "oxygen_bond_angstrom": 2.245, "share_of_its_oxygens_on_Si": 0.42, "share_of_its_oxygens_on_Hf": 0.75}, "Pm": {"effective_coordination_number": 5.84, "oxygen_bond_angstrom": 2.392, "share_of_its_oxygens_on_Si": 0.45, "share_of_its_oxygens_on_Hf": 0.62}}, "Si_O_Si_bridges": 40, "oxygens_on_one_Si": 16, "O_O_bonds": 0}, "structure_from_the_learned_potentials": {"cell_angstrom": [10.5, 10.5, 30.0], "elements": "O O O O O O Si O Si Si Si O O O O O Si Si Si O O O O O O Si Si Si O O O Si O O O O Si O O O O Si O O O O Si Si O O Si Si O O Si O O O O O Si Si Si Si O O O Si O O O Si O O Hf O O Hf Hf Hf O O O Hf O O O O Hf O O O Hf O O Hf O O O O Hf O Hf O O Hf O O O O O O Hf Hf Hf O Hf Hf O O O Hf Hf O Hf O O O Hf O Hf O O O O O O O O Hf Hf O O Hf Pm O O O Pm O Pm Pm O Pm O O O Ce O O O Ce O Pm O", "tags": "010001100100101110101101100111011110100001101111011100001100000110101010222211121121122122122121222111221222211122111111122211121211212121222211111111111111111111111", "positions_angstrom": [[2.609, 7.785, 8.497], [7.591, 7.369, 12.536], [5.663, 5.964, 8.714], [4.306, 8.141, 6.549], [8.296, 1.01, 6.386], [7.957, 0.492, 12.941], [8.57, 3.49, 11.291], [8.242, 5.737, 7.709], [5.286, 4.387, 8.648], [1.151, 1.178, 16.094], [10.488, 8.053, 6.663], [6.395, 3.799, 7.639], [1.857, 9.777, 18.865], [2.153, 3.563, 5.929], [5.276, 3.738, 10.13], [1.197, 9.752, 9.758], [6.865, 5.616, 15.353], [8.825, 5.439, 6.223], [1.286, 8.169, 9.338], [3.838, 4.085, 7.986], [4.835, 1.186, 10.474], [8.369, 5.14, 14.972], [0.274, 1.742, 6.219], [7.644, 4.796, 11.574], [7.797, 6.912, 9.96], [6.728, 1.001, 6.716], [0.624, 3.317, 6.463], [3.699, 10.311, 15.759], [5.518, 2.776, 12.677], [9.543, 0.233, 10.935], [6.477, 1.127, 8.344], [5.744, 0.27, 9.508], [3.671, 6.141, 17.012], [6.928, 10.206, 10.52], [2.313, 0.443, 15.171], [6.797, 8.0, 7.733], [0.391, 3.473, 9.578], [1.538, 8.068, 6.145], [9.853, 0.628, 8.414], [2.889, 5.972, 6.474], [6.051, 10.086, 6.292], [0.803, 5.917, 11.4], [0.852, 1.962, 10.056], [4.785, 4.361, 5.569], [4.865, 9.736, 14.83], [1.14, 4.598, 10.481], [5.238, 3.1, 14.268], [0.152, 0.496, 9.798], [9.567, 6.902, 5.925], [9.327, 3.702, 9.868], [8.017, 0.632, 11.341], [8.115, 6.365, 11.448], [9.976, 4.324, 5.893], [4.895, 9.647, 8.614], [7.15, 6.618, 8.526], [6.222, 2.207, 5.732], [1.322, 5.509, 12.871], [1.343, 7.253, 10.665], [7.487, 4.775, 5.46], [0.604, 3.731, 8.018], [3.409, 4.463, 6.452], [5.507, 8.925, 7.295], [6.265, 3.812, 6.018], [4.709, 2.652, 11.22], [3.181, 2.857, 11.605], [0.049, 7.833, 8.315], [8.989, 8.36, 14.979], [2.859, 7.511, 6.914], [9.74, 6.257, 11.689], [9.984, 9.557, 6.314], [7.653, 2.178, 11.002], [9.77, 0.587, 6.807], [8.81, 3.572, 22.526], [1.817, 8.823, 22.533], [7.061, 10.237, 23.011], [3.561, 1.177, 24.54], [3.539, 4.513, 20.867], [1.987, 7.342, 16.52], [1.663, 3.467, 20.402], [5.312, 2.324, 24.114], [6.986, 9.125, 16.805], [3.567, 7.407, 20.736], [3.566, 8.868, 24.491], [0.322, 0.616, 19.045], [5.297, 4.719, 18.912], [1.814, 6.102, 22.723], [7.063, 6.428, 24.535], [2.028, 7.168, 18.745], [7.062, 4.987, 23.01], [1.813, 3.574, 22.529], [8.531, 4.669, 18.813], [5.316, 3.57, 22.527], [3.562, 10.236, 23.015], [7.05, 9.928, 20.909], [8.812, 8.821, 22.529], [7.038, 6.052, 19.08], [0.064, 6.428, 24.538], [5.311, 0.85, 22.726], [7.063, 1.178, 24.536], [1.851, 1.878, 17.408], [3.614, 6.008, 19.262], [0.042, 4.654, 20.867], [8.812, 2.325, 24.111], [3.564, 3.619, 24.485], [1.402, 7.719, 14.653], [1.815, 7.572, 24.115], [1.813, 0.851, 22.725], [0.062, 1.179, 24.538], [3.564, 6.426, 24.536], [3.647, 10.014, 20.845], [6.719, 5.881, 16.973], [2.152, 4.483, 18.744], [0.063, 10.238, 23.014], [3.563, 4.987, 23.009], [8.725, 8.72, 20.332], [5.21, 9.872, 18.8], [3.494, 0.495, 18.977], [5.458, 3.391, 20.394], [7.094, 7.42, 20.63], [10.242, 2.461, 19.58], [4.508, 2.244, 19.053], [5.313, 7.574, 24.111], [1.813, 2.324, 24.113], [0.062, 8.869, 24.489], [5.401, 8.695, 20.46], [5.292, 7.259, 18.88], [7.023, 4.756, 20.883], [8.812, 0.848, 22.723], [1.775, 8.476, 20.424], [5.311, 8.822, 22.526], [9.09, 9.223, 16.827], [3.275, 8.949, 16.608], [5.313, 6.099, 22.721], [0.088, 10.087, 20.837], [7.06, 8.87, 24.486], [2.071, 1.588, 20.049], [7.063, 3.621, 24.487], [8.969, 10.151, 18.786], [0.06, 3.62, 24.484], [0.062, 4.988, 23.011], [8.813, 7.574, 24.114], [8.814, 6.1, 22.724], [10.479, 7.561, 20.405], [8.713, 3.472, 20.386], [1.63, 3.168, 13.093], [0.186, 0.149, 16.913], [3.641, 3.12, 14.635], [0.4, 2.172, 15.063], [10.414, 6.012, 18.524], [8.317, 0.617, 16.078], [3.545, 3.55, 16.983], [6.654, 0.929, 17.669], [6.155, 2.165, 15.235], [7.006, 9.076, 13.904], [7.132, 2.317, 19.885], [5.765, 4.585, 14.728], [4.245, 0.854, 16.905], [10.225, 6.57, 14.515], [9.609, 3.176, 12.502], [0.138, 7.938, 17.08], [8.465, 7.517, 18.542], [5.338, 7.869, 16.728], [6.23, 7.05, 14.875], [8.49, 2.278, 14.526], [0.882, 5.608, 16.158]]}, "structure_after_r2SCAN": {"cell_angstrom": [10.5, 10.5, 30.0], "elements": "O O O O O O Si O Si Si Si O O O O O Si Si Si O O O O O O Si Si Si O O O Si O O O O Si O O O O Si O O O O Si Si O O Si Si O O Si O O O O O Si Si Si Si O O O Si O O O Si O O Hf O O Hf Hf Hf O O O Hf O O O O Hf O O O Hf O O Hf O O O O Hf O Hf O O Hf O O O O O O Hf Hf Hf O Hf Hf O O O Hf Hf O Hf O O O Hf O Hf O O O O O O O O Hf Hf O O Hf Pm O O O Pm O Pm Pm O Pm O O O Ce O O O Ce O Pm O", "tags": "010001100100101110101101100111011110100001101111011100001100000110101010222211121121122122122121222111221222211122111111122211121211212121222211111111111111111111111", "positions_angstrom": [[2.609, 7.785, 8.497], [7.596, 7.28, 12.512], [5.663, 5.964, 8.714], [4.306, 8.141, 6.549], [8.296, 1.01, 6.386], [7.77, 0.507, 12.933], [8.46, 3.476, 11.182], [8.242, 5.737, 7.709], [5.286, 4.387, 8.648], [0.82, 1.09, 15.722], [10.488, 8.053, 6.663], [6.395, 3.799, 7.639], [1.421, 9.612, 18.416], [2.153, 3.563, 5.929], [5.22, 3.727, 10.12], [1.145, 9.729, 9.8], [6.426, 5.586, 14.976], [8.825, 5.439, 6.223], [1.28, 8.158, 9.344], [3.838, 4.085, 7.986], [4.698, 1.181, 10.371], [7.92, 5.042, 14.66], [0.274, 1.742, 6.219], [7.535, 4.796, 11.391], [7.806, 7.002, 9.924], [6.728, 1.001, 6.716], [0.624, 3.317, 6.463], [3.334, 10.224, 15.233], [5.339, 2.607, 12.602], [9.432, 0.185, 10.929], [6.477, 1.127, 8.344], [5.692, 0.286, 9.488], [3.212, 6.075, 16.627], [6.808, 10.186, 10.559], [1.922, 0.375, 14.715], [6.797, 8.0, 7.733], [0.328, 3.436, 9.558], [1.538, 8.068, 6.145], [9.853, 0.628, 8.414], [2.889, 5.972, 6.474], [6.051, 10.086, 6.292], [0.777, 5.877, 11.371], [0.751, 1.94, 10.115], [4.785, 4.361, 5.569], [4.492, 9.755, 14.248], [1.069, 4.566, 10.444], [4.91, 3.086, 14.104], [0.083, 0.462, 9.828], [9.567, 6.902, 5.925], [9.254, 3.666, 9.781], [7.917, 0.627, 11.338], [8.073, 6.335, 11.355], [9.976, 4.324, 5.893], [4.895, 9.647, 8.614], [7.15, 6.618, 8.526], [6.222, 2.207, 5.732], [1.228, 5.415, 12.835], [1.332, 7.217, 10.658], [7.487, 4.775, 5.46], [0.604, 3.731, 8.018], [3.409, 4.463, 6.452], [5.507, 8.925, 7.295], [6.265, 3.812, 6.018], [4.542, 2.626, 11.136], [3.026, 2.878, 11.5], [0.049, 7.833, 8.315], [8.594, 8.478, 14.625], [2.859, 7.511, 6.914], [9.692, 6.198, 11.6], [9.984, 9.557, 6.314], [7.558, 2.152, 10.925], [9.77, 0.587, 6.807], [8.337, 3.392, 22.083], [1.344, 8.643, 22.09], [6.587, 10.057, 22.569], [3.087, 0.997, 24.097], [3.081, 4.353, 20.424], [1.51, 7.278, 16.165], [1.187, 3.322, 19.946], [4.839, 2.144, 23.671], [6.544, 9.189, 16.256], [3.088, 7.256, 20.321], [3.092, 8.688, 24.048], [-0.108, 0.475, 18.666], [4.807, 4.54, 18.445], [1.34, 5.921, 22.281], [6.59, 6.248, 24.093], [1.536, 7.015, 18.351], [6.589, 4.806, 22.567], [1.34, 3.393, 22.086], [8.12, 4.574, 18.375], [4.842, 3.39, 22.084], [3.088, 10.056, 22.572], [6.567, 9.779, 20.47], [8.339, 8.641, 22.087], [6.587, 5.907, 18.669], [-0.41, 6.247, 24.095], [4.838, 0.669, 22.283], [6.589, 0.998, 24.093], [1.589, 1.716, 17.031], [3.137, 5.873, 18.839], [-0.426, 4.521, 20.412], [8.338, 2.144, 23.668], [3.09, 3.439, 24.042], [0.891, 7.727, 14.323], [1.341, 7.392, 23.673], [1.339, 0.671, 22.282], [-0.412, 0.999, 24.095], [3.091, 6.246, 24.093], [3.194, 9.87, 20.391], [6.227, 5.801, 16.59], [1.7, 4.331, 18.294], [-0.411, 10.058, 22.571], [3.089, 4.806, 22.567], [8.239, 8.565, 19.906], [4.754, 9.68, 18.324], [3.047, 0.338, 18.497], [5.005, 3.234, 19.947], [6.624, 7.256, 20.237], [9.806, 2.323, 19.147], [4.088, 2.071, 18.595], [4.84, 7.393, 23.669], [1.339, 2.144, 23.671], [-0.412, 8.689, 24.046], [4.926, 8.548, 20.027], [4.832, 7.091, 18.501], [6.551, 4.586, 20.433], [8.339, 0.668, 22.28], [1.303, 8.331, 19.995], [4.837, 8.641, 22.084], [8.663, 9.259, 16.459], [2.902, 8.84, 16.061], [4.84, 5.918, 22.278], [-0.334, 9.928, 20.419], [6.587, 8.69, 24.043], [1.63, 1.44, 19.62], [6.589, 3.441, 24.045], [8.53, 10.037, 18.432], [-0.414, 3.44, 24.042], [-0.411, 4.808, 22.568], [8.34, 7.393, 23.672], [8.34, 5.92, 22.281], [9.994, 7.422, 19.963], [8.269, 3.345, 19.917], [1.408, 3.15, 12.938], [-0.157, 0.059, 16.515], [3.309, 3.023, 14.448], [0.065, 2.171, 14.791], [9.931, 5.97, 18.112], [7.992, 0.752, 15.929], [3.226, 3.399, 16.741], [6.167, 0.871, 17.248], [5.831, 2.361, 15.246], [6.642, 9.053, 13.605], [6.685, 2.205, 19.353], [5.297, 4.651, 14.288], [3.893, 0.695, 16.432], [9.708, 6.615, 14.183], [9.44, 3.198, 12.438], [-0.349, 7.895, 16.763], [7.951, 7.39, 18.126], [4.924, 7.817, 16.391], [5.883, 7.068, 14.532], [8.215, 2.333, 14.4], [0.346, 5.612, 15.858]]}, "notes_on_the_results": {"known_limit": "Where our DFT code holds a lanthanide's 4f shell in the core, it uses pslibrary's PAW files with an added f projector. That projector was set by agreement with VASP, so a repeat in VASP isn't wholly independent. "}, "run_times": ["melt and quench of 2 cells with the learned potential PET-MAD, 64 runs (165 atoms): 2,588 to 6,067 s each on 4 vCPUs (AMD EPYC, Intel Xeon).", "r²SCAN relaxation in our DFT code, 128 runs (165 atoms): 529 to 2,604 s each on 16 vCPUs (AMD EPYC, Intel Xeon).", "HSE06 single point in our DFT code, 4 runs (165 atoms): 817 to 1,322 s each on 16 vCPUs (AMD EPYC, Intel Xeon)."]}